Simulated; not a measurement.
{"formula": "LiLuF4", "space_group": "I4_1/a", "property": "band gap under pressure", "method": {"name": "r²SCAN, from cells of slightly less and more volume with the shape and atoms relaxed, at 0 K", "program": "dft", "known_error": "In our tests of r²SCAN on nine mostly stiff crystals without moments, the gap's dE/d ln V was on average 1.0 eV from the measured one and its dE/dP 7 meV per GPa, though a soft crystal's error per GPa can be many times that."}, "notes": ["The remaining notes are on the crystal's structure and ground state.", "r²SCAN puts Lu's filled 4f levels above fluorine's 2p band, so a fluoride's gap can be too narrow in r²SCAN. In our tests two Lu fluorides' gaps lay 1.2 to 1.3 eV under those with Y in place of Lu, against 0.2 to 0.3 in HSE06.", "The gap of a halide in r²SCAN is typically 25 to 35% too narrow, by our tests."], "structure": {"origin_choice": 2, "cell": {"a": 5.11, "c": 10.511}, "sites": [["Li", "4a", 0, 0.25, 0.125], ["Lu", "4b", 0, 0.25, 0.625], ["F", "16f", 0.1665, 0.033, 0.7942]], "relaxed_in": "r²SCAN", "starting_structure": "a calculated one from the Materials Project"}, "values": {"gap_slope_with_pressure_meV_per_GPa": 27.2, "gap_slope_with_log_volume_eV": -2.5, "least_direct_gap_slope_with_log_volume_eV": -2.35, "hydrostatic_bulk_modulus_GPa": 92.2}, "measured": ["Measured: bulk modulus 85 GPa (scheelite, 298 K, Birch-Murnaghan fit, synchrotron powder XRD).", "Measured: bulk modulus 85 GPa (tetragonal I4_1/a, Birch-Murnaghan fit to experimental P-V data)."], "ground_state": {"method": "r²SCAN", "program": "dft", "energy_above_hull_meV_per_atom": 0, "band_gap_eV": 8.04, "magnetic_order": "none"}, "notes_on_the_results": {"notes": ["With 2% less and more volume (steps of 0.02 in ln V), and the shape and atoms relaxed, the pressure changes by +1.93 and −1.76 GPa, which is a bulk modulus of 92.2 GPa. Each 1% of volume changes a by 0.40% and c by 0.21%.", "The r²SCAN gap changes by +50 meV when squeezed and by −50 meV when stretched, so dE/d ln V is −2.50 eV and dE/dP is 27.2 meV per GPa.", "The least direct gap changes by +48 meV when squeezed and by −46 meV when stretched, so its dE/d ln V is −2.35 eV and its dE/dP is 25.5 meV per GPa.", "The remaining notes are on the crystal's structure and ground state.", "The crystal's relaxation began in space group C2/c with 12 atoms in the primitive cell, and ended within 0.03 Å of the higher symmetry of space group I4_1/a."]}, "run_times": {"this_property": ["r²SCAN relaxation in a fixed cell, 5 runs (12 atoms, 300 k-points): from 6 s (1 step) to 13 s (3 steps) on 16 vCPUs (AMD EPYC), summing to 43 s.", "r²SCAN single point with band energies, 3 runs (12 atoms, 75 k-points, bands at 26 k-points): 8 to 10 s each on 4 vCPUs (AMD EPYC), summing to 27 s.", "Together these used 13 vCPU-minutes."]}}